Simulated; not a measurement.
{"material": "Hf0.5Zr0.5O2 with Tb on 6.25% of the cation sites and compensating vacancies on 1.56% of the O sites, stress-free", "series": ["Hf0.5Zr0.5O2 with 2 X on cation sites and 1 anion vacancy, in a cell of 32 formula units, stress-free: the element X changes", "Fluorite oxides with 2 Tb on cation sites and 1 anion vacancy, in a cell of 32 formula units, stress-free: the host changes", "Hf0.5Zr0.5O2 with 2n Tb on cation sites and n anion vacancies, in a cell of 32 formula units, stress-free: the number n changes"], "method": "Plane-wave PAW DFT in our DFT code, with static nuclei, in a neutral periodic cell of 32 formula units, Hf15Zr15Tb2O63. Structures were searched with the learned potential PET-MAD, which also proposed the steps, and relaxed on r²SCAN+rVV10's forces at the k-point (¼, ¼, ¼). Values in r²SCAN, PBEsol and LDA are each relaxed again in that functional, on its own lattice, and HSE06's are single points on the r²SCAN+rVV10 structures. Energies, gaps and charges are taken on four k-points that include Γ, after a search for lower electronic states, which also tries spin in the main method, and in the others if the gap is narrow. A gap is between the last filled and the first empty level there, a defect's included. The smooth cutoff is centred at 570 eV, or 510 eV in HSE06. The cell's edges are free and its angles held, but for the monoclinic phase's own. The polar phase's long axis is a, its polar and spacer layers alternate along b, and its polar axis is c. Space groups are those of the pure oxides. Each phase was tested for a plateau by relaxing its atoms further, towards 0.001 eV/Å, and then its cell if they moved, and any fall of over 0.5 meV per formula unit was kept. The cations are in one fixed quasi-random arrangement. The 4f shell of Tb is held in the core. Coordinations are Hoppe's effective ones, with their weighted bond lengths. PET-MAD tried each compensating vacancy or guest anion on each site in turn, separately in each stress-free phase. The search for the tetragonal phase leans against forms in which Hf and Zr lose their eighth bond, and of two searches for a sevenfold phase, one that keeps it whole is preferred to one that half collapses. Two cells' levels are lined up by the mean electrostatic potential at their O atoms. There is no vibrational, surface or interface energy.", "known_errors": ["The checks against measurements give mean differences, for r²SCAN+rVV10 unless another method is named. Our marks were set beforehand. A value's is in brackets, and changes between compositions or stresses have to be within 50% of their size, with 80% going the right way.", "The polar phase's lattice constants, against measured ones of HfO2 with Ce, Y or Zr and of ZrO2: 0.6% off on 16 values (mark 1%). This met our marks.", "The HSE06 gap, against a film of Hf0.5Zr0.5O2: 6% too high on 1 value (mark 10%). This met our marks.", "The tetragonal phase's energy over the monoclinic's at 0 K, against the heats of that change in hot HfO2 and ZrO2: 28% too high on 2 values (mark 30%); the change is 98% off. This missed our marks.", "Whether the dopants with which one lab found a high remanent polarisation (Y, La, Sr, Ba, Nd, Sm and Er) favour polar over monoclinic HfO2, at 6.25%, more than those with a low one (Al, Ga, In, Mg, Co and Ni): 42 of 42 pairs go the right way. This met our marks. The order within either group wasn't tested.", "Which way HfO2's phases move with more Y, Sr, Ba, Mg or Ce, against experiment: 5 of 6 go the right way. This met our marks. The wrong one is Mg's.", "Other dopants weren't checked, nor the effects of vacancies or strain.", "VASP's r²SCAN+rVV10 differs by 6% on 23 energies (of 36 meV per formula unit on average).", "In undoped crystals, on 33 energies (of 47 meV per formula unit on average), the differences from the RPA are 6% for r²SCAN+rVV10, 33% for r²SCAN, 13% for PBEsol, 35% for LDA and 50% for HSE06.", "A doped cell's stress-free phases are searched twice, the second time harder. So a lower form may remain.", "Another quasi-random arrangement of the dopants changed 84 energies between phases by 24% on average, and 28 meV per formula unit at most."], "energy_over_the_polar_phase_meV_per_formula_unit": {"monoclinic (P2₁/c)": {"r²SCAN+rVV10": -26.4, "r²SCAN": -44.5, "PBEsol": -44.7, "LDA": -31.0, "HSE06": -57.0, "methods_agree_on_the_sign": "yes"}, "antipolar orthorhombic (Pbca)": {"r²SCAN+rVV10": -12.5, "r²SCAN": -9.0, "PBEsol": -9.8, "LDA": -11.7, "HSE06": -6.2, "methods_agree_on_the_sign": "yes"}, "tetragonal (P4₂/nmc)": {"r²SCAN+rVV10": 18.7, "r²SCAN": 24.2, "PBEsol": 17.5, "LDA": 1.1, "HSE06": 21.9, "methods_agree_on_the_sign": "too close to tell"}}, "lowest_of_these": {"r²SCAN+rVV10": "monoclinic", "r²SCAN": "monoclinic", "PBEsol": "monoclinic", "LDA": "monoclinic", "HSE06": "monoclinic"}, "r²SCAN+rVV10_over_the_polar_phase_in_two_other_quasi_random_arrangements_searched_once_meV_per_formula_unit": [{"monoclinic": -30.2, "antipolar": -17.2, "tetragonal": 15.5}, {"monoclinic": -28.6, "antipolar": -12.6, "tetragonal": 15.0}], "changes": {"from": "Hf0.5Zr0.5O2, stress-free", "the monoclinic (P2₁/c) phase's energy over the polar phase's, in meV per formula unit": {"r²SCAN+rVV10": 12.5, "r²SCAN": 11.2, "PBEsol": 11.7, "LDA": 13.2, "HSE06": 8.6, "methods_agree_on_the_sign": "yes"}, "the antipolar orthorhombic (Pbca) phase's energy over the polar phase's, in meV per formula unit": {"r²SCAN+rVV10": 4.3, "r²SCAN": 4.0, "PBEsol": 4.2, "LDA": 4.2, "HSE06": 4.3, "methods_agree_on_the_sign": "yes"}, "the tetragonal (P4₂/nmc) phase's energy over the polar phase's, in meV per formula unit": {"r²SCAN+rVV10": -35.2, "r²SCAN": -32.2, "PBEsol": -33.0, "LDA": -38.1, "HSE06": -32.3, "methods_agree_on_the_sign": "yes"}, "the polar phase's gap, in eV": {"r²SCAN+rVV10": -0.81, "r²SCAN": -0.74, "PBEsol": -0.66, "LDA": -0.71, "HSE06": -0.85, "methods_agree_on_the_sign": "yes"}, "the polar phase's last filled and first empty levels, in eV": {"HSE06": [0.0, -0.85]}}, "phases": {"polar orthorhombic (Pca2₁)": {"search": "PET-MAD relaxed 91 starts, of which 91 kept this phase, and r²SCAN+rVV10 refined 18.", "r²SCAN+rVV10": {"a_b_c_A": [5.267, 5.057, 5.093], "volume_per_cation_site_A3": 33.91, "by_element": {"Tb": {"coordination": 6.4, "bond_A": 2.281, "bader_charge_e": 2.19}, "Hf": {"coordination": 6.7, "bond_A": 2.131, "bader_charge_e": 2.73}, "Zr": {"coordination": 6.6, "bond_A": 2.142, "bader_charge_e": 2.69}, "O": {"coordination": 3.4, "bond_A": 2.141, "bader_charge_e": -1.36}}, "mean_anion_shifts_from_fluorite_A": {"tetragonal_along_a": 0.346, "polar_along_c": 0.274, "antipolar_along_c": 0.27}, "rms_shift_from_the_pure_phase_A": 0.1}, "r²SCAN": {"a_b_c_A": [5.283, 5.069, 5.109]}, "PBEsol": {"a_b_c_A": [5.258, 5.052, 5.086]}, "LDA": {"a_b_c_A": [5.211, 5.014, 5.044]}, "gap_eV": {"r²SCAN+rVV10": 3.77, "r²SCAN": 3.84, "PBEsol": 3.37, "LDA": 3.34, "HSE06": 4.87}, "lowest_sites_found": [{"what": "anion vacancy", "bonded_sites": ["Hf", "Tb", "Zr"], "nearest_dopant_A": 2.0}]}, "monoclinic (P2₁/c)": {"search": "PET-MAD relaxed 91 starts, of which 91 kept this phase, and r²SCAN+rVV10 refined 17.", "r²SCAN+rVV10": {"a_b_c_A": [5.313, 5.151, 5.211], "angles_deg": [90.0, 90.0, 99.2], "volume_per_cation_site_A3": 35.2, "by_element": {"Tb": {"coordination": 6.8, "bond_A": 2.285, "bader_charge_e": 2.2}, "Hf": {"coordination": 6.6, "bond_A": 2.123, "bader_charge_e": 2.72}, "Zr": {"coordination": 6.6, "bond_A": 2.138, "bader_charge_e": 2.68}, "O": {"coordination": 3.4, "bond_A": 2.138, "bader_charge_e": -1.35}}}, "r²SCAN": {"a_b_c_A": [5.341, 5.171, 5.212], "angles_deg": [90.0, 90.0, 99.3]}, "PBEsol": {"a_b_c_A": [5.313, 5.15, 5.202], "angles_deg": [90.0, 90.0, 99.5]}, "LDA": {"a_b_c_A": [5.259, 5.105, 5.167], "angles_deg": [90.0, 90.0, 99.5]}, "gap_eV": {"r²SCAN+rVV10": 4.17, "r²SCAN": 4.23, "PBEsol": 3.72, "LDA": 3.67, "HSE06": 5.29}, "last_filled_and_first_empty_levels'_shifts_from_the_polar_phase_eV": {"HSE06": [0.05, 0.46]}, "lowest_sites_found": [{"what": "anion vacancy", "bonded_sites": ["Hf", "Hf", "Zr"], "nearest_dopant_A": 3.6}]}, "antipolar orthorhombic (Pbca)": {"search": "PET-MAD relaxed 91 starts, of which 91 kept this phase, and r²SCAN+rVV10 refined 18.", "r²SCAN+rVV10": {"a_b_c_A": [5.256, 5.03, 5.096], "volume_per_cation_site_A3": 33.68, "by_element": {"Tb": {"coordination": 6.4, "bond_A": 2.278, "bader_charge_e": 2.19}, "Hf": {"coordination": 6.8, "bond_A": 2.133, "bader_charge_e": 2.73}, "Zr": {"coordination": 6.7, "bond_A": 2.146, "bader_charge_e": 2.69}, "O": {"coordination": 3.4, "bond_A": 2.143, "bader_charge_e": -1.36}}}, "r²SCAN": {"a_b_c_A": [5.266, 5.045, 5.111]}, "PBEsol": {"a_b_c_A": [5.248, 5.025, 5.089]}, "LDA": {"a_b_c_A": [5.208, 4.986, 5.046]}, "gap_eV": {"r²SCAN+rVV10": 3.92, "r²SCAN": 4.0, "PBEsol": 3.51, "LDA": 3.47, "HSE06": 5.02}, "last_filled_and_first_empty_levels'_shifts_from_the_polar_phase_eV": {"HSE06": [-0.09, 0.06]}, "lowest_sites_found": [{"what": "anion vacancy", "bonded_sites": ["Hf", "Tb", "Zr"], "nearest_dopant_A": 2.0}]}, "tetragonal (P4₂/nmc)": {"search": "PET-MAD relaxed 91 starts, of which 91 kept this phase, and r²SCAN+rVV10 refined 18.", "r²SCAN+rVV10": {"a_b_c_A": [5.17, 5.083, 5.094], "volume_per_cation_site_A3": 33.47, "by_element": {"Tb": {"coordination": 7.8, "bond_A": 2.333, "bader_charge_e": 2.22}, "Hf": {"coordination": 6.6, "bond_A": 2.137, "bader_charge_e": 2.73}, "Zr": {"coordination": 6.9, "bond_A": 2.162, "bader_charge_e": 2.7}, "O": {"coordination": 3.4, "bond_A": 2.159, "bader_charge_e": -1.36}}, "rms_shift_from_the_pure_phase_A": 0.14, "share_of_Hf_and_Zr_with_eight_bonds_of_those_that_vacancies_allow": 0.99}, "r²SCAN": {"a_b_c_A": [5.196, 5.095, 5.105]}, "PBEsol": {"a_b_c_A": [5.154, 5.075, 5.087]}, "LDA": {"a_b_c_A": [5.09, 5.034, 5.049]}, "gap_eV": {"r²SCAN+rVV10": 4.65, "r²SCAN": 4.68, "PBEsol": 4.1, "LDA": 4.06, "HSE06": 5.8}, "last_filled_and_first_empty_levels'_shifts_from_the_polar_phase_eV": {"HSE06": [-0.1, 0.82]}, "lowest_sites_found": [{"what": "anion vacancy", "bonded_sites": ["Hf", "Hf", "Zr", "Zr"], "nearest_dopant_A": 4.0}]}, "non-polar orthorhombic (Pbcn)": {"search": "PET-MAD relaxed 91 starts, of which 87 kept this phase, and r²SCAN+rVV10 refined 18.", "not_found": "In r²SCAN+rVV10 it relaxed to a structure nearer to the polar phase. It ended 0.10 Å rms from the pure polar phase, with 0 atoms over 0.7 Å from its sites, and 7% of the way to another variant of it. That end lies at +2.1 meV per formula unit from the polar phase."}}, "r²SCAN+rVV10_structure_of_the_polar_phase": {"cell_A": [[10.533, 0.0, 0.0], [0.0, 10.114, 0.0], [0.0, 0.0, 10.186]], "fractional_positions": {"Tb": "0.0111 0.0045 0.0027; 0.2366 0.5105 0.2564", "Hf": "0.0155 0.0098 0.4988; 0.9808 0.2416 0.7501; 0.0154 0.5096 0.5034; 0.9850 0.7412 0.2504; 0.2643 0.2406 0.5029; 0.2660 0.7442 0.5018; 0.5018 0.2369 0.2593; 0.4855 0.2416 0.7515; 0.5142 0.5101 0.9963; 0.5133 0.5121 0.4962; 0.4845 0.7442 0.2486; 0.7334 0.0090 0.7517; 0.7646 0.2434 0.0003; 0.7671 0.2419 0.5025; 0.7666 0.7382 0.9964", "Zr": "0.9824 0.2449 0.2518; 0.0141 0.5094 0.9998; 0.9826 0.7401 0.7492; 0.2350 0.0121 0.2542; 0.2324 0.0057 0.7445; 0.2599 0.2326 0.9821; 0.2341 0.5083 0.7492; 0.2653 0.7417 0.9982; 0.5161 0.0080 0.0027; 0.5164 0.0065 0.5026; 0.4850 0.7411 0.7497; 0.7404 0.0073 0.2498; 0.7325 0.5119 0.2496; 0.7319 0.5075 0.7475; 0.7663 0.7433 0.5000", "O": "0.1434 0.1538 0.1290; 0.1166 0.1485 0.3769; 0.1307 0.1453 0.6225; 0.1205 0.1498 0.8663; 0.0641 0.4070 0.1775; 0.1754 0.4068 0.4465; 0.0622 0.4124 0.6877; 0.1882 0.4129 0.9412; 0.1269 0.6562 0.1228; 0.1151 0.6482 0.3792; 0.1348 0.6441 0.6245; 0.1159 0.6400 0.8728; 0.0705 0.9132 0.2013; 0.1877 0.9168 0.4392; 0.0641 0.9098 0.6779; 0.1898 0.9053 0.9202; 0.3862 0.1411 0.1265; 0.3714 0.1118 0.3756; 0.3852 0.1094 0.6244; 0.3682 0.1002 0.8723; 0.4154 0.3555 0.4045; 0.3150 0.3369 0.6814; 0.4285 0.3429 0.9271; 0.3879 0.6115 0.1220; 0.3726 0.6199 0.3804; 0.3824 0.6041 0.6250; 0.3670 0.6063 0.8737; 0.3229 0.8515 0.1735; 0.4327 0.8468 0.4262; 0.3193 0.8399 0.6767; 0.4381 0.8397 0.9295; 0.6378 0.1445 0.1286; 0.6213 0.1436 0.3810; 0.6354 0.1455 0.6293; 0.6128 0.1446 0.8788; 0.5499 0.4089 0.1742; 0.6725 0.4037 0.4241; 0.5626 0.4069 0.6723; 0.6782 0.4078 0.9270; 0.6330 0.6447 0.1244; 0.6154 0.6456 0.3741; 0.6311 0.6423 0.6224; 0.6171 0.6443 0.8740; 0.5677 0.9143 0.1832; 0.6843 0.9097 0.4297; 0.5666 0.9104 0.6808; 0.6838 0.9113 0.9318; 0.8790 0.1166 0.1318; 0.8670 0.1067 0.3796; 0.8835 0.1053 0.6253; 0.8582 0.1132 0.8713; 0.8102 0.3464 0.1779; 0.9269 0.3448 0.4308; 0.8153 0.3406 0.6779; 0.9333 0.3384 0.9309; 0.8814 0.6075 0.1243; 0.8657 0.6063 0.3738; 0.8818 0.6055 0.6242; 0.8630 0.5978 0.8737; 0.8218 0.8438 0.1724; 0.9331 0.8412 0.4303; 0.8137 0.8409 0.6797; 0.9282 0.8260 0.9232"}}, "run_times": ["one phase's search with PET-MAD, and its r²SCAN+rVV10 relaxations in our DFT code, 20 runs (95 atoms): 468 to 3,871 s each on 8 vCPUs (AMD EPYC, AMD EPYC 9755, Intel Xeon).", "tighter r²SCAN+rVV10 relaxations of the phases in our DFT code, 12 runs (95 atoms): 59 to 94 s each on 8 vCPUs (AMD EPYC 9755).", "r²SCAN+rVV10 single points in our DFT code, with a search for lower electronic states and Bader charges (95 atoms): 1,739 s on 8 vCPUs (AMD EPYC 9755).", "the phases, bands and saddle relaxed again in r²SCAN, in our DFT code, with steps from PET-MAD (95 atoms): 1,942 s on 8 vCPUs (AMD EPYC 9755).", "tighter r²SCAN relaxations of the phases in our DFT code (95 atoms): 319 s on 8 vCPUs (AMD EPYC 9755).", "r²SCAN single points in our DFT code, with a search for lower electronic states (95 atoms): 1,051 s on 8 vCPUs (AMD EPYC 9755).", "the phases, bands and saddle relaxed again in PBEsol, in our DFT code, with steps from PET-MAD (95 atoms): 1,183 s on 8 vCPUs (AMD EPYC 9755).", "tighter PBEsol relaxations of the phases in our DFT code (95 atoms): 194 s on 8 vCPUs (AMD EPYC 9755).", "PBEsol single points in our DFT code, with a search for lower electronic states (95 atoms): 474 s on 8 vCPUs (AMD EPYC 9755).", "the phases, bands and saddle relaxed again in LDA, in our DFT code, with steps from PET-MAD (95 atoms): 1,768 s on 8 vCPUs (AMD EPYC 9755).", "tighter LDA relaxations of the phases in our DFT code (95 atoms): 161 s on 8 vCPUs (AMD EPYC 9755).", "LDA single points in our DFT code, with a search for lower electronic states (95 atoms): 489 s on 8 vCPUs (AMD EPYC 9755).", "HSE06 single points in our DFT code, with a search for lower electronic states (95 atoms): 74 s on one H100.", "r²SCAN+rVV10 single points in our DFT code, with a search for lower electronic states, 2 runs (95 atoms): 265 to 304 s each on 8 vCPUs (AMD EPYC 9755)."]}